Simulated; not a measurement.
{"formula": "Cr2Ni6Rh", "space_group": "Fmmm", "property": "relaxed structure and formation energy", "method": {"name": "r²SCAN", "program": "dft", "known_error": "On magnetic metals in our tests, it missed measured formation enthalpies by 0.08 eV per atom and volumes by 2% on average. Its competing phases and elements may have used any of our builds. Put on one zero, their energies agreed within 0.13 meV per atom in nine of ten, but about one magnetic run in fifty ended in another state."}, "notes": ["A learned potential took the relaxation's first steps, and DFT finished it. No distortion of lower symmetry was looked for, except any that an order of spins or orbitals brings, so the crystal may be unstable against one.", "The hull is built from a list of measured and predicted phases of these elements, in the same method. Most of those were relaxed by a learned potential and then loosely by DFT, which in a few left the potential's cell as it was.", "In our tests the cohesive energies of 22 transition metals missed by 0.4 eV per atom on average, and a compound carries its elements' errors in proportion.", "The states at the Fermi level are averaged over about 0.1 eV.", "A label such as Ni1 counts that element's sites, in the structure's order.", "The formation energy is relative to antiferromagnetic bcc Cr, ferromagnetic fcc Ni and fcc Rh.", "Our list of phases has no other structure of this formula, so none was compared.", "r²SCAN puts the magnetic metals Cr, Fe and Co too low in energy beside many of their compounds, so one that has been made can seem unstable, most of all where that element is among its competing phases. In our tests, the formation energies of CoSb, Co₂P, Zr₂Co, HfCo₂, FeGe, FeSi and Cr₃Si lay about 0.1 to 0.2 eV per atom above measured ones, but those of Pt's alloys with Cr or Fe (CrPt₃, FePt, FePt₃ and Fe₃Pt) lay about as far below.", "r²SCAN can give a metal moments that are too large, or that the real one lacks, and can choose the wrong order."], "values": {"formation_energy_eV_per_atom": 0.023, "energy_above_hull_meV_per_atom": 57, "cohesive_energy_eV_per_atom": 4.46, "band_gap_eV": 0.0, "states_at_fermi_level_per_eV_per_atom": 1.04, "unenhanced_sommerfeld_coefficient_mJ_per_K2_per_mol_of_atoms": 2.45, "density_g_per_cm3": 9.04, "volume_Å3_per_atom": 11.41, "magnetic_order": "ferrimagnetic", "kind_of_order_is_decided_in_this_method": true, "net_moment_μB_per_formula_unit": 3.19, "dimensions_of_bonding": 3, "is_polar": false, "nearest_neighbours_Å": {"Ni–Ni": 2.44, "Cr–Rh": 2.52}, "neighbours": {"Cr": "2 Rh at 2.52 Å, 8 Ni (2 at 2.54, 4 at 2.55 and 2 at 2.57 Å) and 2 Cr at 2.54 Å [cuboctahedron]", "Ni1": "8 Ni (2 at 2.44, 2 at 2.47 and 4 at 2.54 Å), 2 Cr at 2.57 Å and 2 Rh at 2.57 Å [cuboctahedron]", "Ni2": "8 Ni at 2.46 to 2.54 Å, 3 Cr (1 at 2.54 and 2 at 2.55 Å) and 1 Rh at 2.56 Å [cuboctahedron]", "Rh": "4 Cr at 2.52 Å and 8 Ni (4 at 2.56 and 4 at 2.57 Å) [cuboctahedron]"}, "shortest_distances_of_other_pairs_Å": {"Rh–Rh": 3.58}, "lowest_mixture_of_other_formulas": [{"formula": "Ni", "share_of_atoms": 0.667}, {"formula": "CrRh", "space_group": "P4/mmm", "share_of_atoms": 0.222, "formation_energy_eV_per_atom": -0.15, "structure_is_by_analogy": true}, {"formula": "Cr", "share_of_atoms": 0.111}], "energy_above_that_mixture_meV_per_atom": 57}, "structure": {"cell": {"a": 3.578, "b": 10.735, "c": 10.698}, "sites": [["Cr", "8h", 0, 0.3341, 0], ["Ni", "8i", 0, 0, 0.3272], ["Ni", "16m", 0, 0.1683, 0.1692], ["Rh", "4a", 0, 0, 0]], "relaxed_in": "r²SCAN", "before_relaxation": {"source": "a calculated one from the Alexandria database", "space_group": "Fmmm", "cell": {"a": 3.55, "b": 10.708, "c": 10.762}, "sites": [["Cr", "8h", 0, 0.3287, 0], ["Ni", "8i", 0, 0, 0.3296], ["Ni", "16m", 0, 0.1693, 0.1652], ["Rh", "4a", 0, 0, 0]]}}, "run_times": {"relaxation_and_ground_state": ["The learned potential PET-OMat, first guess at the structure, which DFT may not use (9 atoms): 9 s on 4 vCPUs (AMD EPYC).", "r²SCAN single point, 2 runs (9 atoms): 16 s (648 k-points, light settings) and 34 s (81 k-points, spin-polarised) on 4 vCPUs.", "r²SCAN single point, 14 runs (spin-polarised): from 10 s (9 atoms, 648 k-points, light settings) to 77 s (18 atoms, 324 k-points, light settings) on 16 vCPUs, summing to 7.9 min.", "r²SCAN relaxation, 3 runs (spin-polarised): from 24 s (9 atoms, 375 k-points, 6 steps) to 36 s (18 atoms, 180 k-points, 6 steps) on 16 vCPUs (AMD EPYC), summing to 96 s.", "r²SCAN single point with band energies (18 atoms, 448 k-points, bands at 187 k-points, spin-polarised): 56 s on 16 vCPUs (AMD EPYC).", "Together these used 2.9 vCPU-hours."]}}